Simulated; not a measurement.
{"formula": "BaNi2Ga", "space_group": "R-3m", "property": "surface energy and work function", "of": {"face": "(0 0 0 1)", "termination": "half a plane of Ba, with Ni at 2.48 Å beneath it as cut"}, "method": {"name": "r²SCAN on a slab", "program": "dft", "known_error": "In our r²SCAN tests, work functions were 0.2 eV too low on average and up to 0.7 (37 faces of 16 crystals), and five elements' mean surface energies within 21% of measurement; compounds' are untested."}, "notes": ["The slab has no spin, so any moment that Ni would take up at the face is left out.", "The surface stress is rough: in our test on one face of a metal, it went from 0.8 to 1.9 N/m with the mesh and the thickness.", "The cut leaves half of one plane on each side, and a face that ends in a whole plane can have very different values.", "The cut breaks 26.4 Ba–Ni (3.01 to 3.46 Å) and 19.8 Ba–Ga (3.65 Å) bonds per nm², for the two new faces together.", "The slab is bare and stoichiometric. A learned potential (PET-OMat) chose its cut and starting positions, from which r²SCAN relaxed it. A reconstruction may have been missed, and no other thickness was tried."], "caution": "Some of these results are doubtful; see the notes after them.", "values": {"surface_energy_J_per_m2": 0.79, "work_function_eV": 1.75, "tensile_surface_stress_averaged_over_directions_N_per_m": 0.6, "outer_atoms_move_out_from_slab_middle_A": {"Ba": -0.38}}, "structure": {"cell": {"a": 4.184, "c": 16.451}, "sites": [["Ba", "3a", 0, 0, 0], ["Ni", "6c", 0, 0, 0.1828], ["Ga", "3b", 0, 0, 0.5]], "relaxed_in": "r²SCAN", "starting_structure": "a calculated one from the Open Quantum Materials Database", "slab": {"atoms": 24, "thickness_A": 16.5, "surface_cell": {"a": 4.18, "b": 7.25, "gamma": 90.0}}}, "ground_state": {"method": "r²SCAN", "program": "dft", "energy_above_hull_meV_per_atom": 0, "magnetic_order": "none"}, "notes_on_the_results": {"notes": ["Those differ slightly, which adds to the error of any difference between the runs, and can by itself fail a check."]}, "run_times": {"this_property": ["The learned potential PET-OMat, first guess at the structure, which DFT may not use (4 atoms): 10 s on 4 vCPUs (AMD EPYC).", "The learned potential PET-OMat, screening and relaxations of candidate slabs, 3 runs (at most 112 atoms): from 24 s (1 face) to 3.3 min (13 faces) on 16 vCPUs, summing to 4.1 min.", "r²SCAN relaxation in a fixed cell, 4 runs (cell with vacuum): from 20 s (16 atoms, 81 k-points, 5 steps) to 3.4 min (32 atoms, 35 k-points, 9 steps) on 16 vCPUs, summing to 5.4 min.", "r²SCAN single point (24 atoms, 104 k-points, cell with vacuum): 1.8 min on 16 vCPUs (Intel Xeon).", "r²SCAN single point, 5 runs: from 20 s (16 atoms, 169 k-points, cell with vacuum) to 1.7 min (32 atoms, 70 k-points, cell with vacuum) on 16 vCPUs, summing to 4.6 min.", "r²SCAN single point, 2 runs (4 atoms): 71 s (3,211 k-points) and 74 s (2,496 k-points) on 4 vCPUs.", "Together these used 4.4 vCPU-hours.", "These runs were for 4 cuts of its faces together."]}}